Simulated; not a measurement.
{"formula": "Ca3MgSi2O8", "space_group": "P2_1/c", "property": "orbital make-up of the electronic states", "method": {"name": "r²SCAN, with Löwdin's projections of the states", "program": "our DFT code", "known_error": "In our tests on 61 crystals, our DFT code and VASP agreed within 0.05 eV on a centre and 1 point on a share nine times in ten, but another choice of orbitals often changes a share by 10 to 60% of itself, and typically moves a centre by 0.1 eV, or by 0.3 for an early metal's d and 0.7 for a metal's p."}, "notes": ["Our DFT code projects the states on free atoms' orbitals, made orthogonal by Löwdin's method, and our own script averages over energy, so counts and shares are approximate.", "A shell's centre is the mean energy of the middle 80% of its filled states, over all its element's atoms, and its marks are the means around their 10% and 90% points. Its count includes its share of the bonds, so a formally empty shell has one too.", "What a shell has below the lowest energy that is counted, as in the 2s bands of N, O and F, is left out, so its count can be short.", "Energies are from the valence-band top, and states are counted down to −12 eV. A shell may have gaps between its marks, so its centre is a mean and needn't be a level. Weight in a distant band can pull a mark far out, and the centre too.", "The shares of the highest filled and the lowest empty state are means over any states that are degenerate with them. Those within 0.3 eV can differ, since a flatter band nearby can outweigh that state.", "The empty d shell of Ca is projected on for the shares, and not for the counts.", "The d shell of Ca is wide enough to take in part of the neighbours' states, so its weight in the filled states can be too high.", "The remaining notes are on the crystal's structure and ground state.", "The gap in r²SCAN is typically 20 to 30% too narrow, by our tests."], "caution": "Some of these results are doubtful; see the notes after them.", "structure": {"cell": {"a": 9.345, "b": 5.294, "c": 13.258, "beta": 92.33}, "sites": [["Ca", "4e", 0.0738, 0.2286, 0.4204], ["Ca", "4e", 0.2195, 0.6766, 0.2577], ["Ca", "4e", 0.424, 0.2391, 0.0979], ["Mg", "4e", 0.2539, 0.7416, 0.5048], ["Si", "4e", 0.0938, 0.2263, 0.1418], ["Si", "4e", 0.3973, 0.2281, 0.3679], ["O", "4e", 0.0588, 0.7025, 0.4235], ["O", "4e", 0.067, 0.1902, 0.7559], ["O", "4e", 0.1747, 0.0415, 0.5842], ["O", "4e", 0.1866, 0.5286, 0.6278], ["O", "4e", 0.3022, 0.086, 0.938], ["O", "4e", 0.3232, 0.5519, 0.8747], ["O", "4e", 0.402, 0.1373, 0.7592], ["O", "4e", 0.447, 0.7121, 0.0725]], "relaxed_in": "r²SCAN", "starting_structure": "a measured one from the Crystallography Open Database"}, "values": {"filled_shells": {"Si 3p": {"electrons_per_atom": 0.9, "centre_eV": -3.59, "lower_mark_eV": -4.4, "upper_mark_eV": -1.9}, "O 2p": {"electrons_per_atom": 5.3, "centre_eV": -2.04, "lower_mark_eV": -4.6, "upper_mark_eV": -0.3}}, "shares_within_0.3_eV_of_the_valence_band_top_percent": {"O 2p": 95, "Ca 3d": 3, "the rest": 2}, "shares_within_0.3_eV_of_the_conduction_band_bottom_percent": {"Ca 3d": 14, "O 2p": 3, "Si 3p": 1, "the rest": 81}, "shares_of_the_highest_filled_state_percent": {"O 2p": 96, "Ca 3d": 2, "the rest": 1}, "shares_of_the_lowest_empty_state_percent": {"Ca 3d": 10, "O 2p": 1, "Si 3p": 1, "the rest": 87}}, "ground_state": {"method": "r²SCAN", "program": "our DFT code", "energy_above_hull_meV_per_atom": 17, "magnetic_order": "none"}, "notes_on_the_results": {"notes": ["The rest of the states lies in shells that aren't named, such as most elements' outer s, or in no orbital, as between the atoms. At the conduction-band bottom it is so large that the named shells are a poor description. Most metals' empty p shells aren't projected on, so their neighbours' counts and shares take in part of that weight."]}, "run_times": {"this_property": ["Our DFT code, r²SCAN single point with density of states, 2 runs (56 atoms, 45 k-points, 330-point k-mesh for the density of states): 2.6 to 3.2 min each on 16 vCPUs (AMD EPYC).", "Of these, the runs added for the analysis of the shells (methods run: r²SCAN) used 42 vCPU-minutes.", "Of these, the runs added for the analysis of the band edges (methods run: r²SCAN) used 51 vCPU-minutes.", "A calculation may also rest on runs that weren't added for it."]}}